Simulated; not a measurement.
{"formula": "RhPS", "space_group": "Pca2_1", "property": "large polarons", "method": {"name": "r²SCAN, by Fröhlich's model and Feynman's solution of it, from the band masses, the Born charges and the vibrations at Γ", "program": "dft", "known_error": "In our tests on six simple semiconductors and halides, the electrons' coupling lay within 20% of the value that follows from measurements in five (listed by Devreese, arXiv:cond-mat/0004497) and was half of it in CuCl (whose measured phonon we took from memory), and holes, edges of d or f bands and compounds of Pb, Bi or Po weren't tested."}, "notes": ["Masses are in electron masses, at the polar phonons' energy from each band edge, and α is the Fröhlich coupling. The model leaves out short-range forces, which can trap a carrier whatever its α.", "Here k is in the reciprocal vectors of the cell that is given.", "The remaining notes are on the crystal's structure and ground state.", "The gap in r²SCAN is typically 20 to 30% too narrow, by our tests."], "values": {"electron_frohlich_coupling": 0.122, "electron_polaron_binding_meV": 5.7, "electron_polaron_mass_m_e": 0.58, "hole_frohlich_coupling": null, "hole_polaron_binding_meV": null, "hole_polaron_mass_m_e": null, "mean_longitudinal_polar_phonon_meV": 47}, "structure": {"cell": {"a": 5.661, "b": 5.698, "c": 5.641}, "sites": [["Rh", "4a", 0.0091, 0.2408, 0], ["P", "4a", 0.1094, 0.1342, 0.387], ["S", "4a", 0.1096, 0.6431, 0.1043]], "relaxed_in": "r²SCAN", "starting_structure": "a calculated one from the Open Quantum Materials Database"}, "ground_state": {"method": "r²SCAN", "program": "dft", "energy_above_hull_meV_per_atom": 0, "magnetic_order": "none"}, "notes_on_the_results": {"notes": ["ε∞ is 15.19 and ε₀ is 18.0, and 1/ε∞ − 1/ε₀, as a mean over directions, is 0.0102. The longitudinal polar modes that screen most lie between 39 and 59 meV.", "Electrons, at a point near k = (0.4, 0.5, 0.4): the conductivity mass is 0.56, and α uses ⟨√m⟩² = 0.49. Summed over the polar modes, α is 0.12, and with a mean phonon of 47 meV the length √(ħ/2mω) is 12.8 Å. The polaron is bound by 5.7 meV, and its mass is 0.58.", "Holes, at a point near k = (0.41, 0.44, 0): the conductivity mass is 0.72, and α uses ⟨√m⟩² = 0.75. Summed over the polar modes, α is 0.15, and with a mean phonon of 47 meV the length √(ħ/2mω) is 10.4 Å. The polaron is bound by 7.1 meV, and its mass is 0.74. With the band's anisotropy, the coupling adds to the polaron's mass, to first order, as α = 0.17 would in a round band. By direction and band, the masses run from about 0.33 to 1.2 or more, so one mass stands for them only roughly. None of these numbers for the holes counts as a value, since in r²SCAN another valley at a point near k = (0, 0.44, 0.41), or a flat stretch of the band, lies within 0.05 eV of their edge, and the model leaves that out.", "Each band within 0.12 eV of an edge is calculated out to 0.4 Å⁻¹ from it, and interpolated smoothly between the calculated directions. The conductivity mass is from the carriers' mean squared speed in those bands, by Boltzmann's weights. Their kT is set to two fifths of the phonons' energy, so that a parabolic band's current would be carried at that energy.", "For the coupling and the range of masses, a band is taken as a parabola in each direction, which understates α and the polaron's mass where it flattens further out. Where it doesn't reach the phonons' energy, the parabola is fitted where it comes nearest to that, and is rough. In the coupling, a split-off band counts by its Boltzmann factor at 300 K, or is left out if it's over 0.04 eV away and flat in some direction. A polaron's mass is the conductivity mass times the factor that Feynman's whole solution gives for the ellipsoid that best fits its band."]}, "run_times": {"this_property": ["r²SCAN DFPT Γ-point phonons, permittivity and Born charges with their ground state (12 atoms, 96 k-points, further k-points of its own for the field's response): 50 s on 16 vCPUs (AMD EPYC).", "r²SCAN single point with band energies, 2 runs (12 atoms, 54 k-points, bands at 196 k-points): 9 to 30 s each on 16 vCPUs.", "r²SCAN single point with band energies, 5 runs (12 atoms, 54 k-points): from 8 s (bands at 7 k-points) to 18 s (bands at 15 k-points) on 4 vCPUs (Intel Xeon), summing to 62 s.", "Together these used 28 vCPU-minutes."]}}